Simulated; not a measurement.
{"formula": "Ca2Bi2O7", "space_group": "Imma", "property": "band gap under pressure", "method": {"name": "r²SCAN, from cells of slightly less and more volume with the shape and atoms relaxed, at 0 K", "program": "dft", "known_error": "In our tests of r²SCAN on nine mostly stiff crystals without moments, the gap's dE/d ln V was on average 1.0 eV from the measured one and its dE/dP 7 meV per GPa, though a soft crystal's error per GPa can be many times that."}, "notes": ["The slopes leave out spin–orbit coupling, which can change them."], "values": {"gap_slope_with_pressure_meV_per_GPa": 38.7, "gap_slope_with_log_volume_eV": -4.69, "least_direct_gap_slope_with_log_volume_eV": -4.66, "hydrostatic_bulk_modulus_GPa": 121}, "structure": {"cell": {"a": 7.655, "b": 10.629, "c": 7.642}, "sites": [["Ca", "4a", 0, 0, 0], ["Ca", "4c", 0.25, 0.25, 0.25], ["Bi", "4b", 0, 0, 0.5], ["Bi", "4d", 0.25, 0.25, 0.75], ["O", "4e", 0, 0.25, 0.8531], ["O", "8h", 0, 0.0971, 0.2641], ["O", "16j", 0.2177, 0.1182, 0.5525]], "relaxed_in": "r²SCAN", "starting_structure": "a guess, made by putting other elements into another crystal's structure, and relaxing or resizing it with learned potentials"}, "ground_state": {"method": "r²SCAN", "program": "dft", "energy_above_hull_meV_per_atom": 0, "band_gap_eV": 1.0, "band_gap_with_spin_orbit_eV": 1.04, "magnetic_order": "none"}, "notes_on_the_results": {"notes": ["With 2% less and more volume (steps of 0.02 in ln V), and the shape and atoms relaxed, the pressure changes by +2.53 and −2.32 GPa, which is a bulk modulus of 121 GPa. Each 1% of volume changes a by 0.28%, b by 0.34% and c by 0.38%.", "The r²SCAN gap changes by +92 meV when squeezed and by −96 meV when stretched, so dE/d ln V is −4.69 eV and dE/dP is 38.7 meV per GPa.", "The least direct gap changes by +94 meV when squeezed and by −92 meV when stretched, so its dE/d ln V is −4.66 eV and its dE/dP is 38.4 meV per GPa.", "The remaining notes are on the crystal's structure and ground state.", "At its size, the gap in r²SCAN is typically 20 to 40% too narrow, by our tests, and can be under half the real one."]}, "run_times": {"this_property": ["r²SCAN relaxation in a fixed cell, 6 runs (22 atoms, 5×5×5 k-mesh): from 9 s (1 step) to 35 s (4 steps) on 16 vCPUs, summing to 99 s.", "r²SCAN single point with band energies, 2 runs (22 atoms, 3×3×3 k-mesh, bands at 19 k-points): 13 s each on 4 vCPUs (AMD EPYC).", "r²SCAN single point with band energies (22 atoms, 4×4×4 k-mesh, bands at 19 k-points): 9 s on 16 vCPUs (AMD EPYC).", "Together these used 31 vCPU-minutes."]}}